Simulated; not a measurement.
{"material": "amorphous SiO₂/largely crystalline HfO₂ with an oxide layer of 50% La and 50% W, at 10.9×10¹⁴ cations/cm²", "family": "thinner and thicker dipole layers between amorphous silica and largely crystalline hafnia", "design": {"dopant": "W", "codopant": "La", "share": 50, "cations": 12}, "added_cations_1e14_per_cm2": {"La": 5.44, "W": 5.44}, "method": "Learned potentials made this structure. NEP89 quenched the two films, and PET-MAD relaxed them, and then, with every mass set to 25 u, melted the middle of the stack at 5000 K, held it at 3200 K for 4.5 ps, cooled it to 1400 K in 9 ps and then to 100 K, and relaxed it. r²SCAN at 500 eV (PAW, Γ point, dipole correction) then relaxed it for up to 12 steps, towards 0.12 eV/Å. Atoms tagged 0 stayed where the potentials put them, and those tagged 2 moved as one body. The undoped stacks' and crystalline oxides' values were calculated beforehand in the DFT code, with the same PAW files. A threshold shift is the vacuum step of a blank, which is the same stack with a layer of HfO₂, less this stack's. The blank's layer has as many cations as this one. What HSE06 adds to the blank is taken from a blank with eight. No cell was tested for whether bonds still join the silica to the hafnia.", "check_against_measurements": "At this dose the method failed its check. With La, Al and Y, mean shifts from the blank were 0.37 V off, where predicting no shift gives 0.29, though the three came out in the measured order. From the stack with no layer, which wasn't the check's zero, they were 0.20 V off. The measured values were interpolated or scaled from other doses, and the other elements and quantities are unchecked at this one. Measured with La alone, in other stacks: −55 mV for each 10¹⁴/cm² (Suarez-Segovia et al., IEEE Electron Device Letters), and −0.35 V from a cap of unknown dose (Sato et al., VLSI Symposium 2008). No measured shift was compared for W.", "limits": "There is no silicon channel, gate metal or fixed charge, and the layer was put at the interface by hand. The potentials have no explicit long-range electrostatics. PET-MAD's energies favour large dipoles more than r²SCAN's do, so it probably exaggerates differences between layers. The slab's free faces can set its gap. The melt's height is fixed by an assumed volume for each oxide, which the added thickness mostly repeats.", "note": "This is one small glass. Its step scatters from glass to glass by 0.6 to 1.2 V, depending on the layer, so only the mean of many is a prediction. A state's shares are as the DFT code divides it among the atoms, and another division would give other shares.", "zero_of_the_shifts": "The blank only adds HfO₂ to HfO₂, which should shift nothing, yet its vacuum step lies 0.41 ± 0.05 V from that of the stack with no layer, for an unknown cause. So the zero of these shifts is unsure by about that much, and those from the blank were mostly more negative than the measured ones.", "threshold_shift_of_all_cells_V": {"mean": -0.725, "standard_error": 0.071, "cells": 125, "mean_from_the_stack_with_no_layer": -0.318}, "r2SCAN": {"vacuum_step_hafnia_less_silica_eV": 0.825, "slab_gap_eV": 2.532, "highest_filled_state_shares": {"O": 0.95, "Si": 0.0, "Hf": 0.05, "W": 0.0, "La": 0.0}, "lowest_empty_state_shares": {"O": 0.57, "Si": 0.43, "Hf": 0.0, "W": 0.0, "La": 0.0}, "threshold_shift_V": -2.695, "largest_force_left_eV_per_angstrom": 0.068, "dopants": {"La": {"effective_coordination_number": 6.19, "oxygen_bond_angstrom": 2.465, "share_of_its_oxygens_on_Si": 0.16, "share_of_its_oxygens_on_Hf": 0.29}, "W": {"effective_coordination_number": 3.94, "oxygen_bond_angstrom": 1.781, "share_of_its_oxygens_on_Si": 0.04, "share_of_its_oxygens_on_Hf": 0.21}}, "Si_O_Si_bridges": 45, "oxygens_on_one_Si": 5, "O_O_bonds": 0}, "structure_from_the_learned_potentials": {"cell_angstrom": [10.5, 10.5, 32.0], "elements": "O Si Si O Si Si O O O O O O O O Si Si O Si O O Si O Si O O O O O O O O O Si Si Si Si O Si O O O O O O O O O Si Si Si O O Si O Si Si Si O O Si O Si O O O O O O O O Si O O O O Hf O Hf Hf O O Hf O O Hf O O O O O O O O O Hf O O O O Hf Hf O Hf Hf Hf O O Hf O Hf O O Hf Hf Hf O Hf O Hf Hf O Hf O O O O O O O O O O O O Hf O O Hf O O Hf Hf O O O O O O O W O W La O W O O O O O W O La La O O O O O W W La O O O O O O La O La O O", "tags": "001111010100100111101010100001111000001110011111100001000101111000001001212112212111211222221112121212211222212222211212111111122121111222211212111111111111111111111111111111111111111", "positions_angstrom": [[3.792, 8.636, 7.705], [7.759, 6.128, 5.972], [9.614, 1.047, 9.407], [3.251, 8.694, 11.874], [0.032, 8.699, 8.961], [2.103, 9.493, 11.106], [2.529, 9.743, 5.776], [4.389, 4.98, 9.893], [0.84, 8.974, 7.579], [9.651, 7.385, 8.918], [9.82, 1.981, 8.108], [0.315, 0.647, 6.088], [1.145, 8.63, 10.145], [5.934, 2.507, 5.682], [5.158, 8.145, 8.446], [5.759, 2.639, 11.797], [8.499, 4.339, 12.465], [3.095, 1.22, 9.136], [4.275, 2.021, 11.951], [5.305, 6.587, 8.064], [0.547, 1.185, 11.972], [7.894, 6.068, 7.583], [5.339, 5.375, 11.181], [7.062, 10.428, 5.636], [6.805, 5.796, 10.751], [6.581, 5.103, 5.524], [7.075, 1.338, 7.834], [5.059, 8.904, 5.399], [7.426, 7.683, 5.563], [5.712, 8.628, 12.791], [1.144, 10.203, 12.225], [6.129, 2.712, 10.158], [8.346, 5.51, 11.377], [0.003, 4.905, 6.111], [1.467, 10.311, 6.861], [2.9, 5.617, 5.905], [6.392, 8.9, 7.704], [5.436, 4.038, 5.989], [5.566, 4.16, 12.233], [5.151, 8.408, 10.038], [8.316, 1.374, 10.325], [0.161, 3.307, 5.958], [8.515, 2.015, 5.785], [8.795, 6.94, 11.918], [8.235, 9.952, 12.198], [0.397, 1.309, 10.356], [2.821, 2.63, 9.902], [8.217, 0.983, 11.928], [5.987, 1.998, 8.788], [7.073, 1.446, 6.216], [10.377, 5.223, 7.71], [4.625, 1.343, 8.413], [3.629, 8.592, 6.069], [9.012, 5.045, 9.922], [6.535, 8.962, 6.065], [9.963, 1.967, 6.488], [4.356, 5.309, 8.329], [1.676, 2.242, 12.377], [9.2, 5.596, 5.39], [2.907, 2.823, 11.529], [2.995, 0.057, 10.23], [4.764, 8.16, 11.614], [9.538, 9.977, 9.071], [1.372, 5.433, 5.437], [4.016, 4.548, 5.318], [2.956, 5.472, 7.531], [5.168, 4.098, 7.605], [2.117, 0.875, 7.935], [9.612, 1.613, 12.606], [3.246, 7.139, 5.498], [9.157, 5.873, 8.563], [6.909, 1.79, 12.492], [4.239, 7.492, 26.682], [7.708, 10.481, 17.826], [0.741, 10.306, 26.637], [4.648, 7.464, 21.608], [4.253, 9.054, 22.991], [0.741, 3.687, 25.147], [4.241, 8.938, 25.16], [9.985, 2.152, 22.041], [5.993, 5.102, 24.665], [2.74, 3.343, 22.063], [3.956, 5.544, 21.704], [5.68, 1.542, 16.518], [4.24, 3.686, 25.149], [0.355, 7.344, 19.427], [1.997, 10.128, 20.251], [5.993, 10.352, 24.675], [0.74, 5.052, 26.622], [7.738, 10.306, 26.636], [7.743, 5.053, 26.622], [2.491, 5.1, 24.666], [7.803, 3.951, 22.938], [9.628, 6.316, 21.429], [2.384, 9.969, 22.327], [7.738, 2.248, 26.678], [4.779, 7.063, 19.651], [7.738, 7.493, 26.68], [7.429, 5.954, 17.804], [5.99, 6.348, 26.252], [4.324, 4.95, 19.533], [4.238, 2.246, 26.68], [0.741, 8.94, 25.162], [9.169, 5.965, 19.172], [9.32, 0.372, 22.615], [2.491, 2.572, 24.865], [9.491, 7.825, 24.87], [7.74, 8.939, 25.161], [9.489, 10.352, 24.68], [5.979, 4.602, 22.374], [5.99, 7.825, 24.869], [2.49, 10.353, 24.678], [9.49, 6.347, 26.252], [9.489, 1.105, 26.261], [2.49, 6.348, 26.252], [0.635, 9.492, 23.01], [9.452, 4.035, 21.78], [0.74, 2.248, 26.677], [8.083, 7.822, 21.598], [5.99, 1.101, 26.259], [8.219, 1.346, 15.152], [1.34, 6.345, 20.936], [8.481, 4.39, 20.123], [2.535, 7.861, 21.471], [1.078, 4.57, 22.131], [3.407, 3.175, 20.215], [7.489, 1.122, 22.422], [9.489, 2.573, 24.866], [4.244, 10.304, 26.634], [6.454, 9.475, 15.498], [4.241, 5.052, 26.622], [4.921, 4.779, 17.536], [6.471, 6.578, 22.176], [9.198, 9.559, 21.101], [3.37, 0.96, 19.749], [9.491, 5.1, 24.664], [5.988, 2.573, 24.866], [7.739, 3.687, 25.148], [2.491, 7.826, 24.87], [2.218, 1.482, 22.13], [6.008, 10.382, 22.472], [2.49, 1.103, 26.26], [7.748, 9.111, 23.116], [0.74, 7.492, 26.681], [1.035, 9.979, 17.206], [10.074, 5.619, 17.335], [9.158, 8.123, 17.042], [2.872, 4.375, 11.992], [9.448, 6.268, 14.76], [0.422, 2.734, 18.461], [6.206, 8.895, 21.049], [1.042, 10.06, 15.395], [6.118, 8.616, 18.404], [2.05, 1.98, 18.368], [7.036, 0.533, 16.207], [7.259, 3.967, 15.822], [0.366, 4.213, 19.52], [2.48, 5.839, 19.42], [0.624, 1.159, 14.861], [1.507, 7.358, 16.29], [6.371, 5.286, 16.546], [3.847, 5.276, 14.726], [8.061, 8.195, 13.576], [9.797, 9.633, 18.924], [8.089, 7.644, 19.591], [5.898, 4.248, 20.476], [4.441, 3.421, 23.067], [4.543, 6.557, 11.913], [2.699, 9.719, 14.864], [10.238, 6.989, 16.189], [2.466, 5.212, 13.652], [4.24, 7.915, 14.81], [4.414, 7.822, 17.018], [2.074, 6.891, 13.508], [10.289, 8.892, 14.784], [4.256, 10.075, 18.694], [4.56, 0.656, 21.342], [10.287, 3.017, 16.854], [2.651, 8.171, 18.405], [9.898, 1.499, 19.183], [9.31, 3.475, 14.488], [6.29, 6.533, 15.268], [1.113, 4.379, 14.404]]}, "structure_after_r2SCAN": {"cell_angstrom": [10.5, 10.5, 32.0], "elements": "O Si Si O Si Si O O O O O O O O Si Si O Si O O Si O Si O O O O O O O O O Si Si Si Si O Si O O O O O O O O O Si Si Si O O Si O Si Si Si O O Si O Si O O O O O O O O Si O O O O Hf O Hf Hf O O Hf O O Hf O O O O O O O O O Hf O O O O Hf Hf O Hf Hf Hf O O Hf O Hf O O Hf Hf Hf O Hf O Hf Hf O Hf O O O O O O O O O O O O Hf O O Hf O O Hf Hf O O O O O O O W O W La O W O O O O O W O La La O O O O O W W La O O O O O O La O La O O", "tags": "001111010100100111101010100001111000001110011111100001000101111000001001212112212111211222221112121212211222212222211212111111122121111222211212111111111111111111111111111111111111111", "positions_angstrom": [[3.792, 8.636, 7.705], [7.759, 6.128, 5.972], [9.551, 1.039, 9.39], [3.2, 8.726, 11.85], [-0.002, 8.724, 8.952], [2.054, 9.559, 11.123], [2.529, 9.743, 5.776], [4.339, 4.999, 9.888], [0.84, 8.974, 7.579], [9.655, 7.388, 8.893], [9.82, 1.981, 8.108], [0.315, 0.647, 6.088], [1.081, 8.713, 10.157], [5.934, 2.507, 5.682], [5.158, 8.145, 8.446], [5.672, 2.682, 11.81], [8.401, 4.374, 12.433], [3.086, 1.245, 9.14], [4.179, 2.091, 11.945], [5.305, 6.587, 8.064], [0.47, 1.244, 11.97], [7.894, 6.068, 7.583], [5.287, 5.4, 11.174], [7.062, 10.428, 5.636], [6.744, 5.78, 10.684], [6.581, 5.103, 5.524], [7.075, 1.338, 7.834], [5.059, 8.904, 5.399], [7.426, 7.683, 5.563], [5.645, 8.713, 12.763], [1.12, 10.285, 12.246], [6.039, 2.755, 10.163], [8.271, 5.544, 11.354], [0.003, 4.905, 6.111], [1.467, 10.311, 6.861], [2.9, 5.617, 5.905], [6.392, 8.9, 7.704], [5.436, 4.038, 5.989], [5.504, 4.205, 12.249], [5.13, 8.437, 10.024], [8.215, 1.393, 10.252], [0.161, 3.307, 5.958], [8.515, 2.015, 5.785], [8.673, 6.983, 11.893], [8.205, 9.991, 12.114], [0.322, 1.271, 10.344], [2.782, 2.666, 9.863], [8.144, 1.024, 11.884], [6.005, 1.934, 8.85], [7.073, 1.446, 6.216], [10.377, 5.223, 7.71], [4.625, 1.343, 8.413], [3.629, 8.592, 6.069], [8.994, 5.068, 9.924], [6.535, 8.962, 6.065], [9.963, 1.967, 6.488], [4.356, 5.309, 8.329], [1.576, 2.34, 12.301], [9.2, 5.596, 5.39], [2.83, 2.909, 11.493], [2.976, 0.093, 10.237], [4.715, 8.202, 11.6], [9.471, 9.982, 8.994], [1.372, 5.433, 5.437], [4.016, 4.548, 5.318], [2.956, 5.472, 7.531], [5.168, 4.098, 7.605], [2.117, 0.875, 7.935], [9.517, 1.692, 12.532], [3.246, 7.139, 5.498], [9.157, 5.873, 8.563], [6.808, 1.778, 12.448], [4.001, 7.93, 26.621], [7.446, 10.848, 17.714], [0.503, 10.744, 26.576], [4.439, 7.874, 21.558], [4.03, 9.455, 22.941], [0.503, 4.124, 25.086], [4.003, 9.376, 25.099], [9.756, 2.57, 22.007], [5.755, 5.539, 24.605], [2.493, 3.731, 22.03], [3.76, 5.966, 21.681], [5.47, 1.791, 16.153], [4.002, 4.123, 25.089], [0.156, 7.764, 19.391], [1.759, 10.538, 20.17], [5.755, 10.789, 24.615], [0.502, 5.49, 26.561], [7.5, 10.743, 26.576], [7.505, 5.491, 26.562], [2.253, 5.538, 24.606], [7.554, 4.363, 22.899], [9.407, 6.734, 21.377], [2.164, 10.369, 22.262], [7.5, 2.686, 26.617], [4.563, 7.443, 19.603], [7.5, 7.93, 26.62], [7.323, 6.24, 17.75], [5.752, 6.786, 26.191], [4.111, 5.334, 19.501], [4.0, 2.684, 26.62], [0.503, 9.378, 25.102], [8.981, 6.331, 19.143], [9.09, 0.781, 22.548], [2.253, 3.009, 24.804], [9.253, 8.263, 24.81], [7.502, 9.377, 25.1], [9.251, 10.79, 24.62], [5.738, 5.026, 22.334], [5.752, 8.263, 24.808], [2.252, 10.79, 24.617], [9.252, 6.784, 26.192], [9.251, 1.542, 26.2], [2.252, 6.785, 26.191], [0.404, 9.912, 22.939], [9.223, 4.454, 21.784], [0.502, 2.686, 26.616], [7.855, 8.24, 21.527], [5.752, 1.538, 26.198], [8.118, 1.508, 15.023], [1.112, 6.77, 20.92], [8.271, 4.792, 20.116], [2.333, 8.289, 21.377], [0.851, 4.984, 22.096], [3.189, 3.574, 20.185], [7.258, 1.516, 22.322], [9.251, 3.011, 24.806], [4.006, 10.742, 26.573], [6.318, 9.672, 15.378], [4.003, 5.489, 26.562], [4.789, 5.075, 17.519], [6.261, 6.996, 22.112], [8.966, 9.962, 21.027], [3.139, 1.368, 19.7], [9.253, 5.538, 24.604], [5.75, 3.01, 24.805], [7.501, 4.125, 25.087], [2.253, 8.264, 24.809], [1.97, 1.878, 22.045], [5.778, 10.793, 22.422], [2.252, 1.54, 26.199], [7.515, 9.525, 23.052], [0.502, 7.93, 26.62], [0.849, 10.306, 17.129], [9.995, 5.983, 17.351], [9.021, 8.447, 16.933], [2.802, 4.461, 11.94], [9.366, 6.492, 14.747], [0.205, 3.116, 18.411], [5.984, 9.307, 20.982], [0.908, 10.322, 15.319], [5.909, 9.008, 18.388], [1.841, 2.391, 18.306], [6.846, 0.77, 16.033], [7.164, 4.179, 15.834], [0.149, 4.585, 19.473], [2.259, 6.233, 19.424], [0.489, 1.415, 14.744], [1.402, 7.702, 16.221], [6.265, 5.51, 16.533], [3.657, 5.564, 14.678], [7.956, 8.276, 13.568], [9.578, 9.998, 18.856], [7.88, 8.028, 19.517], [5.682, 4.662, 20.432], [4.201, 3.829, 23.006], [4.509, 6.602, 11.888], [2.573, 9.983, 14.804], [10.135, 7.292, 16.153], [2.324, 5.377, 13.552], [4.071, 8.134, 14.822], [4.245, 8.179, 16.988], [1.812, 7.007, 13.303], [10.17, 9.151, 14.69], [4.046, 10.49, 18.649], [4.292, 1.025, 21.311], [10.072, 3.382, 16.793], [2.459, 8.56, 18.41], [9.697, 1.868, 19.132], [9.239, 3.594, 14.489], [6.143, 6.739, 15.24], [1.009, 4.508, 14.325]]}, "run_times": ["melt and quench of 2 cells with the learned potential PET-MAD, 64 runs (183 atoms): 2,870 to 6,989 s each on 4 vCPUs (AMD EPYC, Intel Xeon).", "r²SCAN relaxation, 127 runs (183 atoms): 169 to 1,057 s each on 16 vCPUs (AMD EPYC, Intel Xeon).", "HSE06 single point, 3 runs (183 atoms): 567 to 1,254 s each on 16 vCPUs (AMD EPYC, Intel Xeon)."]}